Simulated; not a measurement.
{"series": "WSiGeN₄ (N–Si–N–W–N–Ge–N from the bottom) on one layer, antiparallel, on a common lattice", "what_changes": "the lower layer", "about": "These values are gathered from the members' own records, and the series may have further members that aren't given here. A pair of members is compared in the methods that have both. The methods disagree on it if two put it in opposite orders, each by more than any stated margin, and it's otherwise too close to tell if one is within that margin. Signs are counted likewise. A percentage is null where the mean size is within the margin. Agreement between methods doesn't show that they're right.", "quantities": [{"quantity": "the size of the change in the potential's step between the two hollow stackings, in mV", "methods_and_checks": ["Plane-wave PAW DFT in VASP, for free-standing layers with static nuclei, each in its method's own structure. Any values in HSE06 or the RPA are instead single points on the r²SCAN+rVV10 structures. Each layer's type of structure is assumed, and it may never have been made in that form. r²SCAN+rVV10's steps are 10% off measured ones in bilayers and 20% in thicker stacks, for BN and dichalcogenides. It puts MoS₂'s above those of WS₂, MoSe₂ and WSe₂, where the one study of all four puts it lowest. Barriers, binding energies and gaps weren't checked against measurements, and the one wall's width that was is 51% too large. "], "members": [{"member": "MoSi₂N₄", "r²SCAN+rVV10": 0.8, "LDA": 0.3, "HSE06-D3(BJ)": 0.6}, {"member": "WSiGeN₄ (N–Si–N–W–N–Ge–N from the bottom)", "r²SCAN+rVV10": 88.8, "LDA": 114.9, "HSE06-D3(BJ)": 89.1}, {"member": "WSi₂N₄", "r²SCAN+rVV10": 0.5, "LDA": 0.1, "HSE06-D3(BJ)": 0.8}], "agreement": {"margin": 1.0, "all methods": {"on_each_member's_sign": {"agree": 1, "disagree": 0, "too_close_to_tell": 2}, "on_each_pair's_order": {"agree": 2, "disagree": 0, "too_close_to_tell": 1}}, "LDA against r²SCAN+rVV10": {"on_each_member's_sign": {"agree": 1, "disagree": 0, "too_close_to_tell": 2}, "on_each_pair's_order": {"agree": 2, "disagree": 0, "too_close_to_tell": 1}, "mean_difference": 8.4, "mean_absolute_difference_as_percent_of_the_mean_size": 30.0, "mean_absolute_difference_in_changes_between_members_as_percent_of_their_mean_size": 30.1}, "HSE06-D3(BJ) against r²SCAN+rVV10": {"on_each_member's_sign": {"agree": 1, "disagree": 0, "too_close_to_tell": 2}, "on_each_pair's_order": {"agree": 2, "disagree": 0, "too_close_to_tell": 1}, "mean_difference": 0.133, "mean_absolute_difference_as_percent_of_the_mean_size": 0.9, "mean_absolute_difference_in_changes_between_members_as_percent_of_their_mean_size": 0.6}}}, {"quantity": "the barrier to sliding out of the lower hollow, in meV per cell"}, {"quantity": "the binding energy, in meV/Å²"}, {"quantity": "the spacing in the lower hollow, in Å", "methods_and_checks": ["Plane-wave PAW DFT in VASP, for free-standing layers with static nuclei, each in its method's own structure. Any values in HSE06 or the RPA are instead single points on the r²SCAN+rVV10 structures. Each layer's type of structure is assumed, and it may never have been made in that form. r²SCAN+rVV10's steps are 10% off measured ones in bilayers and 20% in thicker stacks, for BN and dichalcogenides. It puts MoS₂'s above those of WS₂, MoSe₂ and WSe₂, where the one study of all four puts it lowest. Barriers, binding energies and gaps weren't checked against measurements, and the one wall's width that was is 51% too large. "], "members": [{"member": "MoSi₂N₄", "r²SCAN+rVV10": 2.883, "LDA": 2.829}, {"member": "WSiGeN₄ (N–Ge–N–W–N–Si–N from the bottom)", "r²SCAN+rVV10": 2.855, "LDA": 2.797}, {"member": "WSiGeN₄ (N–Si–N–W–N–Ge–N from the bottom)", "r²SCAN+rVV10": 2.83, "LDA": 2.776}, {"member": "WSi₂N₄", "r²SCAN+rVV10": 2.879, "LDA": 2.828}], "agreement": {"margin": 0.005, "all methods": {"on_each_member's_sign": {"agree": 4, "disagree": 0}, "on_each_pair's_order": {"agree": 5, "disagree": 0, "too_close_to_tell": 1}}, "LDA against r²SCAN+rVV10": {"on_each_member's_sign": {"agree": 4, "disagree": 0}, "on_each_pair's_order": {"agree": 5, "disagree": 0, "too_close_to_tell": 1}, "mean_difference": -0.0543, "mean_absolute_difference_as_percent_of_the_mean_size": 1.9, "mean_absolute_difference_in_changes_between_members_as_percent_of_their_mean_size": 11.5}}}, {"quantity": "the gap in the hollow that is lower in r²SCAN+rVV10, in eV", "methods_and_checks": ["Plane-wave PAW DFT in VASP, for free-standing layers with static nuclei, each in its method's own structure. Any values in HSE06 or the RPA are instead single points on the r²SCAN+rVV10 structures. Each layer's type of structure is assumed, and it may never have been made in that form. r²SCAN+rVV10's steps are 10% off measured ones in bilayers and 20% in thicker stacks, for BN and dichalcogenides. It puts MoS₂'s above those of WS₂, MoSe₂ and WSe₂, where the one study of all four puts it lowest. Barriers, binding energies and gaps weren't checked against measurements, and the one wall's width that was is 51% too large. "], "members": [{"member": "MoSi₂N₄", "r²SCAN+rVV10": 1.447, "LDA": 1.335, "HSE06": 1.809}, {"member": "WSiGeN₄ (N–Ge–N–W–N–Si–N from the bottom)", "r²SCAN+rVV10": 1.762, "LDA": 1.598, "HSE06": 2.173}, {"member": "WSiGeN₄ (N–Si–N–W–N–Ge–N from the bottom)", "r²SCAN+rVV10": 1.23, "LDA": 1.051, "HSE06": 1.63}, {"member": "WSi₂N₄", "r²SCAN+rVV10": 1.98, "LDA": 1.799, "HSE06": 2.424}], "agreement": {"margin": 0.02, "all methods": {"on_each_member's_sign": {"agree": 4, "disagree": 0}, "on_each_pair's_order": {"agree": 6, "disagree": 0}}, "LDA against r²SCAN+rVV10": {"on_each_member's_sign": {"agree": 4, "disagree": 0}, "on_each_pair's_order": {"agree": 6, "disagree": 0}, "mean_difference": -0.159, "mean_absolute_difference_as_percent_of_the_mean_size": 9.9, "mean_absolute_difference_in_changes_between_members_as_percent_of_their_mean_size": 8.7}, "HSE06 against r²SCAN+rVV10": {"on_each_member's_sign": {"agree": 4, "disagree": 0}, "on_each_pair's_order": {"agree": 6, "disagree": 0}, "mean_difference": 0.404, "mean_absolute_difference_as_percent_of_the_mean_size": 25.2, "mean_absolute_difference_in_changes_between_members_as_percent_of_their_mean_size": 10.0}}}]}